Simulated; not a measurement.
{"title": "CH₂F₂ breaking its C–F bond, on bare InAs(110)", "sort": "an etchant's dissociation", "process": "chemical etching, by neutral molecules or atoms in a vacuum, with no ions, light or solvent", "equation": "the surface + CH₂F₂(g) → CH₂F (on 1 As) + F (on 1 In)", "notation": "A star marks an atom that is bound to the rest of the solid, a dot a dangling bond, and (g) one molecule or atom in the gas.", "surface": "bare InAs(110).", "molecules": ["CH₂F₂, difluoromethane"], "series": [{"series": "A molecule breaks one of its bonds on a bare surface (the surface: bare InAs(110))", "what_changes": "the etchant", "here": "CH₂F₂"}, {"series": "A molecule breaks one of its bonds on a bare surface (the etchant: CH₂F₂)", "what_changes": "the surface and its site", "here": "bare InAs(110)"}], "method": {"slab": "The slab was cut from the bulk crystal, with 5 atomic layers and a bare, relaxed back. The lowest 2 are held. For this record DFT relaxed all but the 24 held atoms of the slab's 60 (In₃₀As₃₀), in a periodic cell of 12.90 by 12.16 Å at 90° (1.57 nm²) that is 25 Å high. The cell's sides and the held atoms' places were set beforehand, with our DFT code, another plane-wave PAW code.", "dft": "Plane-wave PAW DFT in VASP 6.6.1, with a cutoff of 500 eV, a 2×2 mesh of k-points shifted from Γ by 0.5 and 0.5 of a step, Gaussian smearing of 0.01 eV and a dipole correction. Each gas is one molecule in a box, at the same cutoff. The PAW datasets are VASP's As_GW, As_d, C_GW_new, F_GW_new, H_GW and In_d, whose projectors are applied in real space on slabs. Of an element's two, the one with the d shell as valence is for its atoms in the bonds that the search named, those that leave, those bound to N, O or F before the step, and a gas's. Structures were converged on r²SCAN+rVV10's own forces, to 0.03 eV/Å unless a doubt says otherwise, by our optimiser, in which a learned potential only chooses the next point. Each energy is then a single point from a fresh start, with its total moment held at a whole number. Where a closed shell on a slab had orbitals that polarise easily, or a narrow gap, a start with opposed moments was tried too, and a triplet if that won, if the gap was narrow or, in r²SCAN+rVV10, if one atom had filled and empty levels close together. A molecule with a small gap was tried at other total moments. Other methods began from r²SCAN+rVV10's moments, and on a slab kept an open shell's total. The lowest state is given, and that search can miss a lower one. The values in HSE06-D3(BJ), rev-vdW-DF2 and RPBE are such single points on r²SCAN+rVV10's structures, and not those methods' own minima or saddles. RPBE has no dispersion term, so can put a state that dispersion binds, as it does a large adsorbed molecule, far too high. Short launches in RPBE start each run, seed its spins, and print the charges of r²SCAN+rVV10's orbitals, which they then hold still. Their energies and forces, of which VASP can warn, aren't used. HSE06's exact exchange is on VASP's coarser grid (PRECFOCK = Fast), which by an estimate puts about 1% of such cases off by 0.02 to 0.05 eV, or over 10% of a small value.", "search": "Paths were searched with the potential PET-MAD (PET-MAD-S 1.6, learned from r²SCAN without spin), with D3(BJ) added. From 3 choices of reacting atoms it relaxed 128 poses with the bonds half made, tried to climb from 20 of them to saddles, and drove the bonds from 10 other starts, and found 30 paths, repeats included. The choices were of these sorts: with only F drawn to In; with F drawn to In and C to As; with F drawn to In and C to In. 5 of the lowest paths were then tried in DFT. The record gives one that runs downhill from the gas if there is one, and otherwise the lowest, preferring those without side reactions. Each saddle has a negative curvature in DFT, and was followed down on both sides. A lower path, or another reaction altogether, may exist. Any barrier between the gas and the path's start wasn't searched for in DFT. Beside those counts, a second search from 40 new starts, with another learned potential, offered DFT two further paths. The path that is given came from it. The lowest product was sought from poses of the whole gas, and then by 203 relaxations in another learned potential, with the fragments set down at random sites or as in like cases' products. DFT relaxed 4 of the forms that those searches gave. The times that are listed leave out those searches' runs on the potentials.", "zero_point_terms": "They are harmonic, from the vibrations of 9 atoms at and around the reacting bonds, with all the others held. DFT's are from central differences of 0.03 Å, which soften the turning of an X–H, so that a free H₂'s or HF's reads up to about 200i cm⁻¹. "}, "known_errors": ["This sort of step hasn't been checked against measurements. Where 17 saddles from the same search were set against experiments, mostly for small molecules on silicon and metals, r²SCAN+rVV10's energy from the gas was off by 0.38 eV on average (70% of their mean size), and too low in 16. These checks, and any counts of repeated searches, are from calculations in our DFT code, another code. The quickest 26 of 28 steps that were searched afresh in both codes had the same sort of outcome, though in one a search found only a part of the path. Their r²SCAN+rVV10 barriers and other energies differed by a mean 0.018 eV (under 2%), and by at most 0.05 eV but for two reaction energies (0.13 and 0.28 eV), whose searches probably found different products. The other 2 weren't compared.", "In a random 44 steps with a whole barrier, a harder search from another seed moved that by a mean 0.04 eV (3%), and lowered no highest saddle by over 0.05 eV, but in two it found only a barrier 0.3 or 0.5 eV (5 or 48%) higher. Of eight with a partial or stray path, it lowered one by 1.05 eV (75% of those barriers' mean). Of 11 with no barrier, it gave a saddle in one. ", "Energies are electronic ones, extrapolated to no smearing, with no zero-point, thermal or entropy terms and no spin–orbit coupling. They hold for this slab and coverage, and the slab's size wasn't varied for this case.", "The usual search tries only some starts, at nearby pairs of sites, so for a dissociation it can miss a much easier route, such as an attack from another side or by a farther atom."], "reacting_bonds": {"mechanism_searched": "One C–F bond parts. The halves were drawn towards open atoms of the surface, but are free to end anywhere, or to part further.", "site_and_mechanism": "with only F drawn to In", "bonds_to_break": ["F64–C61"], "pairs_that_the_search_drew_together": ["In49–F64"]}, "outcome": "One saddle was found on the path. The lowest product found with no other bond of the gas parted is another form of CH₂F (on 1 As) + F (on 1 In).", "values": [{"quantity": "barrier", "definition": "The energy of the saddle less that of the path's start.", "eV": {"r²SCAN+rVV10": 0.9, "HSE06-D3(BJ)": 1.11, "rev-vdW-DF2": 0.88, "RPBE": 1.09}, "agreement": "The slab's 3 methods with dispersion span 0.23 eV, or 26% of r²SCAN+rVV10's value.", "zero_point_term_to_add_eV": {"r²SCAN+rVV10": -0.06}}, {"quantity": "saddle's energy from the gas", "definition": "The energy of the saddle less that of the reactants apart. It's negative where the saddle lies below the gas's level.", "eV": {"r²SCAN+rVV10": 0.52, "HSE06-D3(BJ)": 0.78, "rev-vdW-DF2": 0.59, "RPBE": 1.15}, "agreement": "The slab's 3 methods with dispersion agree on the sign, and span 0.26 eV, or 50% of r²SCAN+rVV10's value. RPBE, without dispersion, has the same sign as r²SCAN+rVV10.", "zero_point_term_to_add_eV": {"r²SCAN+rVV10": -0.04}}, {"quantity": "reverse barrier", "definition": "The energy of the saddle less that of the path's end.", "eV": {"r²SCAN+rVV10": 1.25, "HSE06-D3(BJ)": 1.43, "rev-vdW-DF2": 1.24, "RPBE": 1.4}, "agreement": "The slab's 3 methods with dispersion span 0.19 eV, or 15% of r²SCAN+rVV10's value.", "zero_point_term_to_add_eV": {"r²SCAN+rVV10": -0.01}}, {"quantity": "largest rise", "definition": "Each method's own largest rise from one state to a later one, between the reactants and the products, among the states that it calculated. In r²SCAN+rVV10 it's from the path's start to the saddle.", "eV": {"r²SCAN+rVV10": 0.9, "HSE06-D3(BJ)": 1.11, "rev-vdW-DF2": 0.88, "RPBE": 1.15}, "agreement": "The slab's 3 methods with dispersion span 0.23 eV, or 26% of r²SCAN+rVV10's value.", "zero_point_term_to_add_eV": {"r²SCAN+rVV10": -0.06}}, {"quantity": "adsorption energy", "definition": "The energy of the path's start less that of the reactants apart. It's negative where the gas binds, before it reacts. Only places near the reacting sites were searched.", "eV": {"r²SCAN+rVV10": -0.38, "HSE06-D3(BJ)": -0.33, "rev-vdW-DF2": -0.29, "RPBE": 0.06}, "agreement": "The slab's 3 methods with dispersion agree on the sign, and span 0.09 eV, or 24% of r²SCAN+rVV10's value. RPBE, without dispersion, has the opposite sign to r²SCAN+rVV10.", "zero_point_term_to_add_eV": {"r²SCAN+rVV10": 0.02}}, {"quantity": "reaction energy", "definition": "The energy of the path's end less that of the reactants apart. It's negative where the step releases energy. The product is the minimum in which this path ends, and may not be the lowest.", "eV": {"r²SCAN+rVV10": -0.73, "HSE06-D3(BJ)": -0.65, "rev-vdW-DF2": -0.65, "RPBE": -0.25}, "agreement": "The slab's 3 methods with dispersion agree on the sign, and span 0.08 eV, or 11% of r²SCAN+rVV10's value. RPBE, without dispersion, has the same sign as r²SCAN+rVV10.", "zero_point_term_to_add_eV": {"r²SCAN+rVV10": -0.03}}, {"quantity": "reaction energy to the lowest product found", "definition": "The energy of the same bond's splitting, to the lowest product of a separate search over sites and conformers, which a learned potential proposed and DFT relaxed. No path to that product was calculated. This case's series take this value. In it C61 is bonded to H62, H63, F65 and As55; F64 is bonded to In49.", "eV": {"r²SCAN+rVV10": -0.86, "HSE06-D3(BJ)": -0.78, "rev-vdW-DF2": -0.76, "RPBE": -0.35}, "agreement": "The slab's 3 methods with dispersion agree on the sign, and span 0.10 eV, or 12% of r²SCAN+rVV10's value. RPBE, without dispersion, has the same sign as r²SCAN+rVV10."}], "rate_constants": {"about": "log₁₀ of rates in s⁻¹ over one saddle at one site, by harmonic transition-state theory. Each takes its method's energies, and r²SCAN+rVV10's quantum vibrations of the atoms that the zero-point terms cover, with those under 50 cm⁻¹ raised to that. The spread is that of the methods with dispersion. It isn't the whole error, since tunnelling, other paths, anharmonic motion and the other atoms' entropy are left out. None is given where a barrier is too low for the theory, or from a molecule that the method binds by under 3kT. They haven't been checked against measurements, and aren't rates of growth or etching.", "tables": [{"of": "From the gas over the saddle. It's for a free site and an ideal gas at 1 Torr, and holds while adsorbed molecules mostly desorb again. None is given where they would mostly fill the site.", "rates": [{"celsius": 25, "log10_per_second": {"r²SCAN+rVV10": -7.3, "HSE06-D3(BJ)": -11.7, "rev-vdW-DF2": -8.5, "RPBE": -18.0}, "spread_in_decades": 4.4}, {"celsius": 250, "log10_per_second": {"r²SCAN+rVV10": -3.4, "HSE06-D3(BJ)": -5.9, "rev-vdW-DF2": -4.1, "RPBE": -9.5}, "spread_in_decades": 2.5}, {"celsius": 600, "log10_per_second": {"r²SCAN+rVV10": -1.1, "HSE06-D3(BJ)": -2.6, "rev-vdW-DF2": -1.5, "RPBE": -4.7}, "spread_in_decades": 1.5}]}, {"of": "From the path's start over the saddle. The molecule can desorb instead, so this doesn't rank gases by how readily they react.", "rates": [{"celsius": 25, "log10_per_second": {"r²SCAN+rVV10": -2.6, "HSE06-D3(BJ)": -6.1, "rev-vdW-DF2": -2.1, "RPBE": null}, "spread_in_decades": 4.0}, {"celsius": 250, "log10_per_second": {"r²SCAN+rVV10": 3.6, "HSE06-D3(BJ)": 1.6, "rev-vdW-DF2": 3.9, "RPBE": null}, "spread_in_decades": 2.3}, {"celsius": 600, "log10_per_second": {"r²SCAN+rVV10": 7.0, "HSE06-D3(BJ)": 5.8, "rev-vdW-DF2": 7.1, "RPBE": null}, "spread_in_decades": 1.3}]}, {"of": "Backwards from the path's end over the saddle. ", "rates": [{"celsius": 25, "log10_per_second": {"r²SCAN+rVV10": -8.8, "HSE06-D3(BJ)": -11.9, "rev-vdW-DF2": -8.6, "RPBE": -11.4}, "spread_in_decades": 3.3}, {"celsius": 250, "log10_per_second": {"r²SCAN+rVV10": 0.3, "HSE06-D3(BJ)": -1.5, "rev-vdW-DF2": 0.4, "RPBE": -1.2}, "spread_in_decades": 1.9}, {"celsius": 600, "log10_per_second": {"r²SCAN+rVV10": 5.2, "HSE06-D3(BJ)": 4.1, "rev-vdW-DF2": 5.2, "RPBE": 4.3}, "spread_in_decades": 1.1}]}]}, "states": {"about": "All of these are r²SCAN+rVV10's, unless a key names another method. An atom's number is its place in the cell, and a bonded neighbour is any atom within about 1.3 times the sum of the covalent radii, which at a saddle can be a mere contact. Energies count from the surface before the step, with any arriving gas far away. An imaginary wavenumber is from DFT's curvature along a direction that the optimiser's model gave, so its size is roughly a lower limit. Stiff vibrations are the harmonic ones above 1300 cm⁻¹, of the atoms around the reacting bonds alone. A slab's gap and edges are those of the whole thin slab at its k-points, surface states and underside included, so they aren't the material's own. Those points omit Γ, so they can overstate even the slab's gap, and serve only to compare states. Where a molecule has no bound empty level, its LUMO is a state of its box. The dipole is the whole cell's, and is positive where its positive end is on top. Bader's charges are from VASP's smooth valence density, in basins that critic2 found, and in tests lay up to 0.23 e from those of our DFT code (about 6% of Si's, and 10% of H's). ", "in_order": [{"state": "the surface before the step", "is": "a minimum", "bonded_neighbours_Å": {"In49": "As43 2.60, As55 2.61, As59 2.61"}, "bader_charges_e": {"In49": 0.72}, "gap_eV": {"r²SCAN+rVV10": 1.68, "HSE06-D3(BJ)": 1.99}, "band_edges_from_the_vacuum_eV": {"r²SCAN+rVV10": {"highest_filled": -5.4, "lowest_empty": -3.72}, "HSE06-D3(BJ)": {"highest_filled": -5.54, "lowest_empty": -3.55}}, "dipole_e_Å": 0.0}, {"state": "the arriving gas", "is": "a molecule of CH₂F₂", "lengths_Å": {"F64–C61": 1.36}, "stiff_vibrations_per_cm": [1437, 1518, 3028, 3103], "bonded_neighbours_Å": {"C61": "H62 1.09, H63 1.09, F64 1.36, F65 1.36", "F64": "C61 1.36"}, "bader_charges_e": {"C61": 1.16, "F64": -0.67}, "homo_lumo_gap_eV": {"r²SCAN+rVV10": 8.4, "HSE06-D3(BJ)": 9.16}}, {"state": "the path's start", "is": "a minimum", "energy_eV": -0.38, "lengths_Å": {"F64–C61": 1.39, "In49–F64": 2.55}, "stiff_vibrations_per_cm": [1423, 1495, 3051, 3143], "bonded_neighbours_Å": {"In49": "F64 2.55, As43 2.61, As59 2.61, As55 2.62", "C61": "H63 1.09, H62 1.09, F65 1.35, F64 1.39", "F64": "C61 1.39, In49 2.55"}, "bader_charges_e": {"In49": 0.81, "C61": 1.11, "F64": -0.7, "sum over the atoms from the gas": -0.04}, "gap_eV": {"r²SCAN+rVV10": 1.69, "HSE06-D3(BJ)": 2.0}, "dipole_e_Å": 0.11}, {"state": "the saddle", "is": "a saddle", "energy_eV": 0.52, "lengths_Å": {"F64–C61": 1.91, "In49–F64": 2.13}, "imaginary_wavenumber_per_cm": 463, "stiff_vibrations_per_cm": [1446, 3111, 3294], "bonded_neighbours_Å": {"In49": "F64 2.13, As59 2.62, As55 2.64, As43 2.67", "C61": "H62 1.08, H63 1.08, F65 1.30", "F64": "In49 2.13"}, "bader_charges_e": {"In49": 0.98, "C61": 0.75, "F64": -0.69, "sum over the atoms from the gas": -0.28}, "gap_eV": {"r²SCAN+rVV10": 1.69, "HSE06-D3(BJ)": 2.01}, "dipole_e_Å": -0.13}, {"state": "the path's end", "is": "a minimum", "energy_eV": -0.73, "lengths_Å": {"F64–C61": 3.08, "In49–F64": 2.02}, "stiff_vibrations_per_cm": [1301, 1466, 2999, 3086], "bonded_neighbours_Å": {"In49": "F64 2.02, As59 2.65, As55 2.65, As43 2.66", "C61": "H62 1.09, H63 1.10, F65 1.38, As56 1.99", "F64": "In49 2.02"}, "bader_charges_e": {"In49": 1.07, "C61": 0.28, "F64": -0.77, "sum over the atoms from the gas": -0.92}, "gap_eV": {"r²SCAN+rVV10": 1.67, "HSE06-D3(BJ)": 2.01}, "dipole_e_Å": -0.33, "other_bonds_since_the_reactants": "As56–C61 formed"}]}, "structures": {"about": "Positions in Å of the reacting groups and the atoms that hold them, with the vacuum along +z. The minima and saddles are r²SCAN+rVV10's. The slab is periodic in its plane, so two bonded atoms may be printed a cell apart.", "the path's start": "As43 4.30 -1.54 12.70; In49 4.29 0.39 14.45; As55 6.45 1.70 15.14; As56 6.45 -4.38 15.12; As59 2.15 1.73 15.13; C61 5.23 -1.56 17.28; H62 6.19 -1.46 16.78; H63 5.04 -2.54 17.71; F64 4.23 -1.33 16.34; F65 5.10 -0.60 18.23", "the saddle": "As43 4.31 -1.48 12.79; In49 4.28 0.37 14.72; As55 6.48 1.76 15.16; As56 6.44 -4.53 14.99; As59 2.12 1.78 15.16; C61 5.39 -2.48 16.22; H62 6.17 -1.89 15.75; H63 4.52 -2.88 15.72; F64 4.37 -0.88 16.45; F65 5.55 -2.76 17.48", "the path's end": "As43 4.28 -1.46 12.72; In49 4.31 0.21 14.80; As55 6.45 1.73 15.19; As56 6.45 -4.67 14.71; As59 2.17 1.73 15.18; C61 6.49 -3.53 16.34; H62 7.43 -2.98 16.34; H63 5.63 -2.85 16.33; F64 4.38 -1.28 16.16; F65 6.45 -4.34 17.46"}, "run_times": ["search for the step's paths with the learned potential PET-MAD and D3(BJ) (65 atoms): 948 s on 16 vCPUs (AMD EPYC).", "starts for a second search with the learned potential PET-MAD and D3(BJ) (65 atoms): 187 s on 8 vCPUs (AMD EPYC).", "searches for saddles and their ends with a learned potential, and not DFT (65 atoms): 94 s on one shared H100.", "single points on a second search's paths with the learned potential PET-MAD and D3(BJ) (65 atoms): 29 s on 4 vCPUs (Intel Xeon).", "r²SCAN+rVV10 relaxation in VASP, with the learned potential PET-MAD choosing the steps, 7 runs (60 to 65 atoms): 570 to 1,464 s each on 32 vCPUs (AMD EPYC, Intel Xeon).", "r²SCAN+rVV10 single point in VASP, after a rough start in RPBE, 10 runs (60 to 65 atoms): 638 to 2,180 s each on 32 vCPUs (AMD EPYC, Intel Xeon).", "r²SCAN+rVV10 relaxation of a molecule in VASP, with the learned potential PET-MAD choosing the steps (5 atoms): 182 s on 8 vCPUs (AMD EPYC).", "r²SCAN+rVV10 single point of a molecule in VASP, after a rough start in RPBE (5 atoms): 83 s on 8 vCPUs (Intel Xeon).", "r²SCAN+rVV10 search for saddles and their ends in VASP, with the learned potential PET-MAD choosing the steps (65 atoms): 16,952 s on 32 vCPUs (AMD EPYC).", "rev-vdW-DF2 single point in VASP, after a rough start in RPBE, 5 runs (60 to 65 atoms): 813 to 1,150 s each on 32 vCPUs (AMD EPYC, Intel Xeon).", "RPBE single point in VASP, after a rough start in RPBE, 5 runs (60 to 65 atoms): 483 to 1,075 s each on 32 vCPUs (AMD EPYC, Intel Xeon).", "HSE06-D3(BJ) single point in VASP, after a rough start in RPBE, 5 runs (60 to 65 atoms): 3,387 to 9,448 s each on 32 vCPUs (AMD EPYC, Intel Xeon).", "rev-vdW-DF2 single point of a molecule in VASP, after a rough start in RPBE (5 atoms): 37 s on 8 vCPUs (AMD EPYC).", "RPBE single point of a molecule in VASP, after a rough start in RPBE (5 atoms): 20 s on 8 vCPUs (AMD EPYC).", "HSE06-D3(BJ) single point of a molecule in VASP, after a rough start in RPBE (5 atoms): 31 s on 8 vCPUs (AMD EPYC).", "r²SCAN+rVV10 force constants by finite differences in VASP, 4 runs (60 to 65 atoms): 5,836 to 12,098 s each on 32 vCPUs (AMD EPYC, Intel Xeon).", "r²SCAN+rVV10 force constants by finite differences in VASP (5 atoms): 788 s on 8 vCPUs (AMD EPYC)."]}